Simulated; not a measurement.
{"formula": "BaSeS", "space_group": "Cmcm", "property": "spin–orbit splittings at the band edges", "method": {"name": "r²SCAN with spin–orbit coupling", "program": "dft", "known_error": "In our tests on 11 semiconductors with no atom heavier than tellurium, r²SCAN's split-off energies were typically 5% under the measured ones (in Carrier and Wei, arXiv:cond-mat/0403409), while its gaps are usually too narrow, and its spin splittings have had only one test against measurement (Sakano et al., arXiv:1205.3005)."}, "notes": ["The bands, and so the gap, were made self-consistent with spin–orbit coupling, with no atom moved.", "The crystal has an inversion, which with time reversal keeps every level twofold, so no band's spins are split.", "Coordinates of k are in the reciprocal axes of the conventional cell.", "The remaining notes are on the crystal's structure and ground state.", "The gap in r²SCAN+rVV10 is typically 20 to 30% too narrow, by our tests."], "values": {"r²SCAN_gap_without_the_coupling_eV": 1.3, "r²SCAN_gap_with_the_coupling_eV": 1.3, "valence_top_at": "near k = (0.33, 0, 0)", "conduction_bottom_at": "near k = (0, 0.33, 0)", "valence_spin_splitting_meV": 0, "valence_spin_splitting_coefficient_α_eV_Å": 0, "conduction_spin_splitting_meV": 0, "conduction_spin_splitting_coefficient_α_eV_Å": 0}, "structure": {"cell": {"a": 4.366, "b": 19.017, "c": 4.361}, "sites": [["Ba", "4c", 0, 0.1399, 0.25], ["Se", "4c", 0, 0.4325, 0.25], ["S", "4c", 0, 0.3127, 0.25]], "relaxed_in": "r²SCAN+rVV10", "starting_structure": "a calculated one from the Alexandria database"}, "ground_state": {"method": "r²SCAN+rVV10", "program": "dft", "energy_above_hull_meV_per_atom": 55, "magnetic_order": "none"}, "notes_on_the_results": {"notes": ["Without the coupling, neither edge is a threefold level that lies clear of the other bands, so no split-off energy is given."]}, "run_times": {"this_property": ["r²SCAN single point, 2 runs (6 atoms): 7 s (60 k-points) and 10 s (200 k-points) on 4 vCPUs (AMD EPYC).", "r²SCAN single point with band energies, 4 runs (6 atoms, 60 k-points): from 6 s (bands at 10 k-points) to 12 s (bands at 77 k-points) on 4 vCPUs (AMD EPYC), summing to 33 s.", "r²SCAN+SOC single point with band energies (6 atoms, 60 k-points, with a search for the band edges over many further k-points): 9 s on 16 vCPUs (AMD EPYC).", "Together these used 5.7 vCPU-minutes."]}}